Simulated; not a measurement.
{"formula": "Bi2O2(SeO4)", "space_group": "Ccce", "property": "point defect", "of": {"defect": "F on O's site", "site": ["O", "8h", 0.25, 0, 0.0116]}, "method": {"name": "DD-RSH-CAM supercell at one k-point, with the atoms held where r²SCAN left them after a search in PBEsol, and corrected for its size", "program": "VASP 6.6.1, with our DFT code for the band gap and the permittivities, and pydefect 0.10.1 for the correction", "known_error": "Seventeen donors' levels were 0.19 eV from measured ones on average, but the six deeper than 0.1 eV were 0.4 off and the worst 1.7."}, "notes": ["Only the nearest neighbours are listed, so longer bonds may be left out.", "In our tests on nine oxides of Zn, Cd or main-group metals, DD-RSH-CAM's gap was always wider than the measured one, by 0.7 eV on average. So this gap may be too wide, and levels may lie nearer one edge or both than is given.", "The remaining notes are on the crystal's structure and ground state.", "With spin–orbit coupling a gap in r²SCAN is usually too narrow, so it needn't be nearer the real one than the gap without."], "caution": "Some of these results are doubtful; see the notes after them.", "structure": {"origin_choice": 2, "cell": {"a": 5.727, "b": 15.221, "c": 5.746}, "sites": [["Bi", "8f", 0, 0.5788, 0.25], ["Se", "4a", 0, 0.25, 0.25], ["O", "8h", 0.25, 0, 0.0116], ["O", "16i", 0.1569, 0.1803, 0.4063]], "relaxed_in": "r²SCAN", "starting_structure": "a guess, made by putting other elements into another crystal's structure, and relaxing or resizing it with learned potentials"}, "values": {"host_band_gap_eV": 4.33, "stable_charges": [1, -1], "transition_levels": [{"charges": "+1/-1", "above_valence_band_eV": 3.17, "below_conduction_band_eV": 1.16}]}, "ground_state": {"method": "r²SCAN", "program": "our DFT code", "energy_above_hull_meV_per_atom": 9, "magnetic_order": "none"}, "notes_on_the_results": {"notes": ["Charges from +1 to −1 were calculated, in a supercell of 72 atoms whose images lie 10.0 Å apart. There, at one mean-value k-point, away from Γ, VASP relaxed ten defect structures with PBEsol, and then, with r²SCAN, the best at each charge that the defect held. A relaxation stops, often at its first step in the second functional, once it is predicted to gain under 4 meV more in the first or 8 meV in the second, and that gain is counted. One that runs out of steps may have up to 50 meV left. The size correction (after Kumagai and Oba) uses a static permittivity of 23 to 63 by axis. Of two sites it is on the one that is lowest at a charge of +1, by 0.89 eV in PBEsol. Its other charges were started only there, and on another site its levels may differ.", "VASP then ran DD-RSH-CAM on three of the defect's structures and on the perfect cell, with the atoms held. Those are the states that were stable in r²SCAN or might become so, and the hybrid hasn't tested any other charge. The valence-band top is the perfect cell's highest level, moved by r²SCAN's step from its k-point to the true top, and the gap of 4.3 eV is DD-RSH-CAM's by our DFT code. These values leave out spin–orbit coupling, which narrows the ground state's gap by 0.48 eV. DD-RSH-CAM's share of exact exchange falls from 100% at short range to 20% at long range, which is the inverse of the crystal's electronic permittivity, and is half way between at 0.4 Å.", "As the Fermi level rises through the gap, the defect's charge goes from +1 to −1. (+1/−1) lies 3.17 eV above the valence-band top and 1.16 eV below the conduction-band bottom. It takes more than one electron at once (negative U), and there the charge 0 lies 0.75 eV higher.", "Counting from the valence-band top, the study from r²SCAN's energies, in HSE06's gap of 3.5 eV, has (+1/−1) at 2.42 eV. That puts (+1/−1) 1.11 eV below HSE06's conduction-band bottom.", "At a charge of +1, it has 4 Bi at 2.45 to 2.54 Å and 6 O at 2.85 Å, where O had 4 Bi at 2.32 to 2.40 Å and 6 O at 2.87 Å. At a charge of −1, it has 4 Bi at 2.35 to 2.64 Å and 2 O at 2.70 to 2.84 Å, where O had 4 Bi at 2.32 to 2.40 Å and 2 O at 2.86 Å.", "At a charge of −1, DD-RSH-CAM leaves a force of 1.8 eV/Å, net of any in the perfect cell, on an atom, so that state might gain up to some tenths of an eV by relaxing.", "The remaining notes are on the crystal's structure and ground state.", "Without spin–orbit coupling, a wide gap in r²SCAN of an oxide of Bi is typically within about 10% of the measured edge of absorption."]}, "run_times": {"this_property": ["Our DFT code, r²SCAN DFPT permittivity and Born charges with their ground state (18 atoms, 75 k-points, further k-points of its own for the field's response): 27 s on 16 vCPUs (AMD EPYC).", "Our DFT code, RPA@r²SCAN dielectric matrix at one q-point with its ground state (18 atoms, 4 k-points, 1,045 empty bands, 150 eV screening cutoff): 29 s on 16 vCPUs (AMD EPYC).", "Our DFT code, DD-RSH-CAM single point (18 atoms, 36 k-points): 52 s on 16 vCPUs (AMD EPYC).", "Our DFT code, DD-RSH-CAM's screened stand-in single point with band energies (18 atoms, 36 k-points, bands at 3 k-points): 80 s on 16 vCPUs (AMD EPYC).", "Our DFT code, r²SCAN single point, 2 runs (18 atoms): 10 s (36 k-points) and 22 s (160 k-points) on 4 vCPUs (AMD EPYC).", "Our DFT code, HSE06 single point with band energies (18 atoms, 36 k-points, bands at 3 k-points): 70 s on 16 vCPUs (AMD EPYC).", "Our DFT code, r²SCAN single point with band energies (18 atoms, 72 k-points, bands at 4 k-points): 17 s on 4 vCPUs (AMD EPYC).", "Our DFT code, r²SCAN DFPT Γ-point phonons, permittivity and Born charges with their ground state (18 atoms, 75 k-points, further k-points of its own for the field's response): 56 s on 16 vCPUs (AMD EPYC).", "pydefect, finite-size charge corrections, 11 runs: 2 to 3 s each on 4 vCPUs (AMD EPYC), summing to 24 s.", "Its runs, timed or not, include those on the perfect crystal, and the semilocal search for the defect's structures."]}}